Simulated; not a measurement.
{"step": "Co(cyclo[CCHCHCHCH])* → Co* + cyclo[CCHCHCHCH]*", "face": "CoSi₂(111)", "about": "Part of a network of reactions for the thermal atomic layer deposition of CoSi2 on itself. The slab was cut from the crystal at rev-vdW-DF2's lattice (a = 5.349 Å), and is 10.7 Å thick, with its lowest 50% of atoms held and Si outermost. In rev-vdW-DF2 it had the lowest surface energy of 18 endings of 9 low-index faces that aren't polar, each in its smallest cell, at chemical potentials midway between those of the film's equilibria with its two neighbouring solids. In rev-vdW-DF2's tests of this slab with Cl, CO and an adatom, a finer k-mesh than the energies' moved an energy of adsorption by up to 0.02 eV (1.6%), a wider cell (where the site was the same) by 0.01 eV (1.2%), and more held layers by 0.09 eV (7.5%), where the percentages are of those energies' mean size.", "method": "Plane-wave PAW DFT in our DFT code. rev-vdW-DF2 made the structures and vibrations, from starts that learned potentials proposed, and r²SCAN+rVV10, optB88-vdW and RPBE are single points on those structures. optB88-vdW is close kin to rev-vdW-DF2, so their agreement shows little, and RPBE has no dispersion, so it binds large fragments too weakly. A star marks what is adsorbed. Each fragment is alone in its cell on a clean face, where a film that grows is crowded and rough. Energies are electronic, with no zero-point energy unless they say so. The slab is Co36Si72, with its lowest 54 atoms held, in a cell of 1.12 nm² by 30 Å, with a dipole correction. Its k-mesh is 2×2 shifted for structures and 3×3 shifted for energies, which are extrapolated from a Gaussian smearing of 0.2 eV. Each energy had a search for lower electronic states. rev-vdW-DF2's also tested for a magnet, and the other methods have spin only where it found one. Wavenumbers are with the slab held still, so by the reduced mass the stretch of a bond to one of its atoms is too low, by up to about half where that atom is much the lighter. Reactants and products are each at their lowest found, and apart, from runs that aren't among those timed here. Atoms count as bonded within 1.22 times the sum of their covalent radii plus 0.1 Å, and hollows of different stacking aren't told apart.", "search": "The learned potential PET-MAD began 32 scans, and refined the lowest, which it also tried at 24 other places. Another learned potential climbed from 32 copies of the lowest tops. DFT tried 3 of the lowest paths, and a lower one may exist. Moves between sites and conformers are taken to be faster than the step. One calculator jumped between all these structures, which is the likely cause of any warning on its trajectory's energy.", "known_errors": ["Against 15 barriers of small molecules on Ru, Rh, Ir and NiAl, derived from measurements (three are those of functionals that match molecular beams, one of them RPBE), the mean absolute error was 0.41 eV (46% of the mean size) in rev-vdW-DF2, 0.50 (55%) in r²SCAN+rVV10, 0.35 (39%) in optB88-vdW and 0.16 (18%) in RPBE. On average rev-vdW-DF2 put the 7 from the gas 0.56 eV (77%) too low, the 5 splittings on the surface 0.29 eV (31%) too low and the 3 recombinations 0.28 eV (22%) too high. In rev-vdW-DF2, 29 differences between them of over 0.2 eV (0.87 on average) were 58% off, and 86% had the right sign. So rev-vdW-DF2 missed our pass mark (0.2 eV and 25%, with differences under 50% off and 85% right in sign). RPBE met it. Trends between faces are barely tested. No measured case had a halogen, a precursor or a large ligand, or was on Mo or a silicide.", "In all 26 whole reactions that were checked against tabulated enthalpies (of metal halides, carbonyls and RuO₄), all four methods put the way from the gaseous precursor to the film too far uphill, by a mean 1.6 to 1.9 eV a molecule (47% to 57% of the mean size). Their spread doesn't show this error, and how it's shared among the steps is unknown.", "A random 162 steps were searched again on PET-MAD alone, about three times as hard and from another seed. In rev-vdW-DF2 its top was over 0.1 eV lower (about 14% of a typical barrier) in 24, and that much higher in 11. Only 10 of the lower ones were converged saddles that lead to the products, and those were at most 0.5 eV lower.", "As a test of the program alone, VASP made r²SCAN+rVV10 single points on the same structures for 1099 steps of smaller fragments without spin. Its barriers differed from our DFT code's by a mean 0.004 eV (0.6% of their mean size), and by at most 0.03."], "outcome": "In DFT a rough band between a minimum of the reactants and one of the products showed no saddle above both, so the top is the highest minimum on it.", "top_above_the_reactants_eV": {"rev-vdW-DF2": 1.01, "r²SCAN+rVV10": 1.0, "optB88-vdW": 0.89, "RPBE": 0.97, "range": "0.12 eV, 12% of their mean size (0.12 eV without RPBE)"}, "reaction_energy_eV": {"rev-vdW-DF2": 0.5, "r²SCAN+rVV10": 0.36, "optB88-vdW": 0.42, "RPBE": 0.5, "range": "0.14 eV, 31% of their mean size (0.14 eV without RPBE)", "signs": "agree"}, "rates": {"about": "By transition-state theory, at kT/h over the highest in free energy of the top and the two sides, with no tunnelling, diffusion or count of equivalent paths. Where two fragments meet, a constant is per site, and is to be multiplied by both coverages. The adsorbate's atoms vibrate harmonically on a rigid slab, with imaginary modes and those under 50 cm⁻¹ raised to that, which understates the entropy of what is loosely bound.", "°C": [200, 300, 400], "forward": {"rev-vdW-DF2_zero_point_change_to_the_top_eV": -0.05, "rev-vdW-DF2_prefactor_over_the_top_at_300_°C_per_s": "9.5e+13", "log10_rate_constant_per_s": {"rev-vdW-DF2": [3.5, 5.5, 6.9], "r²SCAN+rVV10": [3.7, 5.6, 7.0], "optB88-vdW": [4.9, 6.6, 7.8], "RPBE": [4.0, 5.9, 7.2], "range": [1.4, 1.1, 0.9], "range_without_RPBE": [1.4, 1.1, 0.9]}}, "backward": {"rev-vdW-DF2_zero_point_change_to_the_top_eV": 0.0, "rev-vdW-DF2_prefactor_over_the_top_at_300_°C_per_s": "3.5e+13", "log10_rate_constant_per_s": {"rev-vdW-DF2": [8.0, 9.0, 9.8], "r²SCAN+rVV10": [6.7, 7.9, 8.9], "optB88-vdW": [8.5, 9.4, 10.1], "RPBE": [8.5, 9.5, 10.1], "range": [1.8, 1.6, 1.2], "range_without_RPBE": [1.8, 1.5, 1.2]}}}, "in_rev-vdW-DF2": {"apart": {"Co(cyclo[CCHCHCHCH])*": "Co to 3 Co and 4 Si; C to 1 Si", "Co*": "Co to 3 Co and 4 Si", "cyclo[CCHCHCHCH]*": "C to 1 Co and 1 Si; C to 1 Si"}, "along_the_path": {"before": {"eV_against_the_top_on_the_structures_mesh": -0.42, "parting_Co1–C9_Å": 2.27, "bonded": "Co to 3 Co and 4 Si; C to 1 Co and 1 Si; C to 1 Si"}, "top": {"eV_against_the_top_on_the_structures_mesh": 0.0, "parting_Co1–C9_Å": 3.56, "bonded": "Co to 3 Co and 4 Si; C to 1 Co and 1 Si"}, "after": {"eV_against_the_top_on_the_structures_mesh": 0.0, "parting_Co1–C9_Å": 3.56, "bonded": "Co to 3 Co and 4 Si; C to 1 Co and 1 Si"}}, "at_the_top": {"bonds_to_the_slab_Å": {"Co1–Si(s)": [2.17, 2.23, 2.32, 2.32], "Co1–Co(s)": [2.47, 2.47, 2.56], "C2–Si(s)": [1.85], "C2–Co(s)": [2.19]}, "own_bonds_Å": {"C2–C3": 1.46, "C3–C5": 1.39, "C5–C7": 1.43, "C2–C9": 1.46, "C7–C9": 1.39}, "bader_charge_e": -1.2, "bader_charges_e": {"Co1": -0.27, "C2": -0.81, "C3": -0.09, "C5": -0.04, "C7": -0.04, "C9": -0.09}, "work_function_eV": {"clean": 5.15, "with_it": 4.81}, "d_band_centre_of_the_bonded_atoms_when_clean_eV": -1.26, "moment_of_the_cell_μB": 0.81, "largest_move_of_a_slab_atom_Å": 0.23, "wavenumbers_cm-1": "55 65 117 193 212 213 222 230 262 564 598 705 726 804 841 849 883 1002 1035 1055 1122 1142 1266 1329 1389 1459 3108 3116 3126 3134", "structure_Å": "Co1 0.00 0.00 0.61; C2 2.88 -1.68 1.43; C3 1.98 -2.50 2.23; H4 1.69 -3.52 1.99; C5 1.70 -1.83 3.41; H6 1.05 -2.20 4.21; C7 2.41 -0.59 3.41; H8 2.39 0.15 4.21; C9 3.13 -0.49 2.24; H10 3.86 0.28 1.99; Si(s) 0.15 -0.09 -1.55; Co(s) -1.80 -1.14 -0.64; Co(s) 0.08 2.13 -0.65; Co(s) 1.99 -1.15 -0.50; Si(s) -1.90 1.09 0.19; Si(s) 0.04 -2.28 0.17; Si(s) 1.99 1.11 0.16; Si(s) 3.97 -2.30 0.06"}}, "notes": ["Another path has a saddle in rev-vdW-DF2, at +0.65 eV from this top."], "run_times": ["a search for a fragment's poses with the learned potential PET-MAD (118 atoms): 1,237 s on 16 vCPUs (AMD EPYC).", "a search for a step's saddles with the learned potential PET-MAD (118 atoms): 2,876 s on 16 vCPUs (AMD EPYC).", "rev-vdW-DF2 search for a saddle and its ends in our DFT code, with the learned potential PET-MAD choosing the steps, 2 runs (118 atoms): 1,716 to 4,947 s each on 16 vCPUs (AMD EPYC, Intel Xeon).", "rev-vdW-DF2 relaxation of a slab in our DFT code (108 atoms): 32 s on 16 vCPUs (AMD EPYC).", "rev-vdW-DF2 single point on a slab in our DFT code, with a search for lower electronic states, 2 runs (108 atoms): 27 to 418 s each on 16 vCPUs (AMD EPYC).", "r²SCAN+rVV10 single point on a slab in our DFT code, with a search for lower electronic states (108 atoms): 159 s on 16 vCPUs (AMD EPYC).", "optB88-vdW single point on a slab in our DFT code, with a search for lower electronic states (108 atoms): 43 s on 16 vCPUs (AMD EPYC).", "RPBE single point on a slab in our DFT code, with a search for lower electronic states (108 atoms): 38 s on 16 vCPUs (AMD EPYC).", "searches for saddles and their ends with a learned potential, and not DFT (118 atoms): 32 s on one shared H100.", "rev-vdW-DF2 single point on a slab in our DFT code, with a search for lower electronic states (118 atoms): 678 s on 32 vCPUs (Intel Xeon).", "r²SCAN+rVV10 single point on a slab in our DFT code, with a search for lower electronic states (118 atoms): 281 s on 32 vCPUs (AMD EPYC).", "optB88-vdW single point on a slab in our DFT code, with a search for lower electronic states (118 atoms): 502 s on 32 vCPUs (Intel Xeon).", "RPBE single point on a slab in our DFT code, with a search for lower electronic states (118 atoms): 127 s on 32 vCPUs (AMD EPYC).", "rev-vdW-DF2 force constants of an adsorbate by finite differences in our DFT code, 2 runs (118 atoms): 1,254 to 1,296 s each on 16 vCPUs (AMD EPYC)."]}